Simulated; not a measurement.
{"formula": "Sr3Au4Al2", "space_group": "C2/m", "property": "optical response and colour of a metal", "method": {"name": "r²SCAN", "program": "dft", "known_error": "In our tests on 21 metals, its reflectance near 633 nm missed the measured one by 4 percentage points in the median, but by 19 to 28 in copper, TiN and AuAl₂, and in an earlier test by 38 in VN."}, "notes": ["The spectrum is that of independent particles, without local fields or spin–orbit coupling. The free electrons' damping isn't calculated, but taken as 0.1 eV. The transitions between bands are smeared by 0.1 eV, and their lifetimes, which would smooth peaks and dips, are left out.", "A reflectance is a flat surface's at normal incidence, and the colour is that of its mirror reflection in daylight. They and ε are means over polarisations. The film is free-standing and has that mean ε, and the sunlight is AM1.5G. The sphere is far smaller than the wavelength, and a value for a range is a mean over photon energy. The dip is the lowest clear local minimum from 390 to 750 nm, and its place is only rough.", "r²SCAN puts the filled d bands of Au too high, so any transitions from them begin too low, in a true metal by some tenths of an eV.", "The lowest plasmon is taken as the first energy at which ε₁ rises through zero with an ε₂ under 2, or under 5 if that zero is sharp. The strongest peak of energy loss can lie far higher. Over 8 eV ε₁ often grazes zero, so the plasmon can be many eV wide, and another zero could have counted. Its energy hasn't been tested against measurement."], "values": {"unscreened_plasma_energy_of_free_electrons_eV": 3.32, "least_unscreened_plasma_energy_over_polarisations_eV": 2.54, "polarisation_of_plasmon_and_onset": "in the direction in which the crystal conducts best", "lowest_plasmon_eV": 8.43, "interband_onset_eV": null, "reflectance_percent": {"450 nm": 54, "550 nm": 58, "633 nm": 59, "650 nm": 60}, "permittivity_at_633_nm": {"ε1": -6.6, "ε2": 14}, "dip_in_reflectance": {"wavelength_nm": 490, "reflectance_percent": 51}, "interband_ε2": {"0.5 eV": 75, "0.75 eV": 54, "1 eV": 33, "1.25 eV": 24, "1.5 eV": 17, "2 eV": 14, "3 eV": 6.2, "5 eV": 5.2}, "plasmonic_quality_−ε1/ε2_at_633_nm": 0.45, "colour_CIELAB": {"L*": 80, "a*": 2, "b*": 3, "C*": 4}, "sunlight_absorbed_by_an_opaque_piece_percent": 38, "daylight_through_a_10_nm_film_percent": 35, "width_of_hyperbolic_range_eV": 0.0, "absorption_of_a_small_sphere_in_water_um2_per_um3": {"400 to 700 nm": 26, "700 to 1350 nm": 6.2}, "mean_interband_ε2_from_800_to_2500_nm": 38}, "structure": {"cell": {"a": 11.662, "b": 4.6, "c": 9.052, "beta": 112.3}, "sites": [["Sr", "2a", 0, 0, 0], ["Sr", "4i", 0.3754, 0, 0.3049], ["Au", "4i", 0.1104, 0, 0.4142], ["Au", "4i", 0.2794, 0, 0.9183], ["Al", "4i", 0.3255, 0, 0.6584]], "relaxed_in": "r²SCAN", "starting_structure": "a calculated one from the Alexandria database"}, "ground_state": {"method": "r²SCAN", "program": "dft", "energy_above_hull_meV_per_atom": 23, "magnetic_order": "none"}, "notes_on_the_results": {"notes": ["The free electrons' plasma energy is 3.32 eV (4.1 along b, 3.2 at 3° from c and 2.5 nearly perpendicular to the bc plane). The plasmon is given for light polarised in the direction in which the crystal conducts best. That polarisation's ε₁ first rises through zero at 4.63 eV, but with an ε₂ of 4.4 that is too damped to count as a plasmon. With such a loss a zero counts only if its width is under a fifth of its energy, and this one's width is 4.31 eV. The lowest zero that is sharp, or has little loss, is the plasmon at 8.43 eV.", "Up to 8 eV, the mean ε₂ of the transitions between bands has a local peak of 5.2 at 4.9 eV. For light polarised in the direction in which the crystal conducts best, the ε₂ of the transitions between bands is already over 1 at 0.3 eV, the lowest energy that is looked at, so no onset is given. A clear window, in which it stays under 1 just above the plasmon, is looked for only where the plasmon lies under 5 eV.", "At 633 nm, by axis, ε is −9.9 + 13i along c, −6.9 + 18i along b and −2.8 + 13i perpendicular to the bc plane. Depending on the polarisation, the reflectance runs from 52 to 65%, a contrast of 13 points.", "Between 0.5 and 5 eV, a small sphere of it in water absorbs with its most prominent peak at 3.22 eV, where its cross-section for each volume is 78 μm² per μm³ and ε is −3.3 + 3.0i for the polarisation that absorbs most. The sphere's plasmon needs ε₁ near −3.5 and a small ε₂.", "From 4.77 eV to 5.81 eV, ε₁ is negative for one polarisation and positive for another, and that is the widest of several such stretches. But to count as hyperbolic it has to be larger in size than ε₂ in both, and no such range is 0.05 eV wide. Within that stretch it comes nearest at 5.04 eV, where ε is −0.73 + 4.8i along b and 0.89 + 5.5i nearly perpendicular to the bc plane."]}, "run_times": {"this_property": ["r²SCAN single point with independent-particle optics (9 atoms, 288 k-points, 144-point k-mesh for the optics, 135 bands, k·p interpolation between the k-points): 1.8 min on 4 vCPUs (AMD EPYC)."]}}